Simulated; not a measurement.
{"formula": "CuGaICl3", "space_group": "P1", "property": "relaxed structure and formation energy", "method": {"name": "r²SCAN+rVV10", "program": "dft"}, "notes": ["A learned potential took the relaxation's first steps, and DFT finished it. No distortion of lower symmetry was looked for, except any that an order of spins or orbitals brings, so the crystal may be unstable against one.", "The values with spin–orbit coupling rest on a further run, with no atom moved. All the others leave it out.", "The hull is built from a list of measured and predicted phases of these elements, in the same method. Most of those were relaxed by a learned potential and then loosely by DFT, which in a few left the potential's cell as it was.", "In our tests the cohesive energies of 22 transition metals missed by 0.4 eV per atom on average, and a compound carries its elements' errors in proportion.", "A label such as Cl1 counts that element's sites, in the structure's order.", "The formation energy is relative to fcc Cu, α-Ga, solid I₂ and Cl₂ molecules.", "Our list of phases has no other structure of this formula, so none was compared.", "r²SCAN binds monovalent Cu in halides too weakly against divalent Cu and the metal, by 0.3 to 0.5 eV for each Cu atom in our tests against measurement. So it makes the real CuCl, CuBr and CuI unstable, and halides with less Cu too stable.", "r²SCAN+rVV10 puts Cu's and Ag's filled d levels too high, so such a compound's gap is typically 1 to 2 eV too narrow, and can close."], "values": {"formation_energy_eV_per_atom": -0.967, "energy_above_hull_meV_per_atom": 12, "cohesive_energy_eV_per_atom": 3.06, "band_gap_eV": 2.35, "gap_is_direct": true, "least_direct_gap_eV": 2.35, "density_g_per_cm3": 3.73, "volume_Å3_per_atom": 27.19, "magnetic_order": "none", "formation_energy_with_spin_orbit_eV_per_atom": -0.963, "band_gap_with_spin_orbit_eV": 2.34, "least_direct_gap_with_spin_orbit_eV": 2.34, "dimensions_of_bonding": 3, "is_polar": true, "nearest_neighbours_Å": {"Ga–Cl": 2.21, "Cu–Cl": 2.32, "Ga–I": 2.53}, "neighbours": {"Cu": "3 Cl at 2.32 Å and 1 I at 2.55 Å [CuCl₃I tetrahedron, angles 106 to 114°]", "Ga": "3 Cl at 2.21 Å and 1 I at 2.53 Å [GaCl₃I tetrahedron]", "I": "1 Ga at 2.53 Å and 1 Cu at 2.55 Å (Ga–I–Cu 107°)", "Cl1": "1 Ga at 2.21 Å and 1 Cu at 2.32 Å (Ga–Cl–Cu 112°)", "Cl2": "1 Ga at 2.21 Å and 1 Cu at 2.32 Å (Ga–Cl–Cu 110°)", "Cl3": "1 Ga at 2.21 Å and 1 Cu at 2.32 Å (Ga–Cl–Cu 112°)"}, "shortest_distances_of_other_pairs_Å": {"Cu–Ga": 3.71}, "lowest_mixture_of_other_formulas": [{"formula": "CuGaCl4", "space_group": "P-42c", "share_of_atoms": 0.75, "formation_energy_eV_per_atom": -1.156, "structure_is_from": "the Materials Project"}, {"formula": "CuGaI4", "space_group": "I-4", "share_of_atoms": 0.25, "formation_energy_eV_per_atom": -0.452, "structure_is_from": "the Materials Project"}], "energy_above_that_mixture_meV_per_atom": 12}, "structure": {"cell": {"a": 5.463, "b": 5.7, "c": 6.365, "alpha": 112.29, "beta": 114.54, "gamma": 91.08}, "sites": [["Cu", "1a", 0, 0, 0], ["Ga", "1a", 0.256, 0.7644, 0.5059], ["I", "1a", 0.8495, 0.3861, 0.2448], ["Cl", "1a", 0.1428, 0.0981, 0.7409], ["Cl", "1a", 0.3708, 0.8841, 0.2612], ["Cl", "1a", 0.6148, 0.6633, 0.7578]], "relaxed_in": "r²SCAN+rVV10", "before_relaxation": {"source": "a calculated one from the Open Quantum Materials Database", "space_group": "P1", "cell": {"a": 5.668, "b": 5.755, "c": 6.49, "alpha": 113.16, "beta": 115.34, "gamma": 90.19}, "sites": [["Cu", "1a", 0, 0, 0], ["Ga", "1a", 0.2569, 0.7671, 0.5112], ["I", "1a", 0.8583, 0.3881, 0.2506], ["Cl", "1a", 0.151, 0.1021, 0.7551], ["Cl", "1a", 0.3602, 0.8814, 0.2629], ["Cl", "1a", 0.6182, 0.6681, 0.7582]]}}, "notes_on_the_results": {"notes": ["Through its 1 I and 3 Cl, Cu shares corners with 4 Ga. Through its 1 I and 3 Cl, Ga shares corners with 4 Cu.", "No moments survive from a start with parallel spins.", "The band gap is direct, at Γ."], "on_the_method": {"known_error": "On compounds with a large volume per atom in our tests, it missed measured formation enthalpies by 0.06 eV per atom and volumes by 1.7% on average. Its competing phases and elements may have used any of our builds. Put on one zero, their energies agreed within 0.13 meV per atom in nine of ten, but about one magnetic run in fifty ended in another state."}}, "run_times": {"relaxation_and_ground_state": ["The learned potential PET-MAD, first guess at the structure, which DFT may not use (6 atoms): 13 s on 4 vCPUs (Intel Xeon).", "r²SCAN+rVV10 single point, 2 runs (6 atoms): 13 s (45 k-points) and 22 s (4×4×4 k-mesh, spin-polarised) on 4 vCPUs (Intel Xeon).", "r²SCAN+rVV10 single point (6 atoms, 294 k-points): 15 s on 16 vCPUs (Intel Xeon).", "r²SCAN+rVV10 relaxation (6 atoms, 4×4×4 k-mesh, 7 steps): 15 s on 16 vCPUs (Intel Xeon).", "r²SCAN+rVV10 single point with band energies (6 atoms, 64 k-points, bands at 202 k-points): 12 s on 16 vCPUs (Intel Xeon).", "r²SCAN+rVV10 single point with band energies (6 atoms, 64 k-points, bands at 22 k-points): 17 s on 4 vCPUs (Intel Xeon).", "r²SCAN+rVV10+SOC single point with band energies (6 atoms, 45 k-points, bands at 13 k-points): 17 s on 16 vCPUs (Intel Xeon).", "Together these used 20 vCPU-minutes."]}}